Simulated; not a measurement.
{"formula": "RbNa3Li12Si4O16", "space_group": "I4/m", "property": "infrared spectrum", "method": {"name": "r²SCAN, from the harmonic vibrations at Γ and the Born charges", "program": "dft", "known_error": "In our tests of r²SCAN on 200 measured infrared and Raman lines of 41 crystals, half of the frequencies were within 1.6% and nine in ten within 7%, soft ones worst, but no intensity was compared with a measurement."}, "notes": ["By symmetry, the optical modes are 14Ag + 15Bg + 11Eg, seen in Raman spectra alone; 12Au + 16Eu, seen in infrared spectra alone; and 10Bu, seen in neither.", "Only a few kinds of bond are examined in naming a mode's motion, so it may also stretch others.", "The lines are at their harmonic, transverse frequencies. Stability away from Γ wasn't calculated. Intensities are areas, averaged over directions and for a mole of the formula as it's written. A relative one has the largest as 100, and is null where symmetry forbids the line. Brackets give the direction of the field that is absorbed. Only the main shares of the kinetic energy are given.", "The remaining notes are on the crystal's structure and ground state.", "The gap in r²SCAN is typically 20 to 30% too narrow, by our tests."], "caution": "Some of these results are doubtful; see the notes after them.", "structure": {"cell": {"a": 10.843, "c": 6.285}, "sites": [["Rb", "2a", 0, 0, 0], ["Na", "2b", 0, 0, 0.5], ["Na", "4d", 0, 0.5, 0.25], ["Li", "8h", 0.0733, 0.2851, 0], ["Li", "16i", 0.1071, 0.7658, 0.256], ["Si", "8h", 0.2197, 0.5748, 0], ["O", "8h", 0.1067, 0.6739, 0], ["O", "8h", 0.161, 0.4347, 0], ["O", "16i", 0.084, 0.1964, 0.2837]], "relaxed_in": "r²SCAN", "starting_structure": "a calculated one from the Materials Project"}, "values": {"infrared_active_lines": 28, "strongest_line_cm-1": 960, "its_intensity_km_per_mol": 2487, "total_intensity_km_per_mol": 17351, "highest_polar_longitudinal_frequency_cm-1": 1022, "lines": [{"frequency_cm-1": 79, "symmetry": "Au (∥ c)", "relative_intensity": 2, "raman_active": false, "kinetic_energy": "Rb 53%, Na 31%"}, {"frequency_cm-1": 95, "symmetry": "Eu (⊥ c)", "relative_intensity": 0, "raman_active": false, "kinetic_energy": "Rb 78%"}, {"frequency_cm-1": 119, "symmetry": "Bg", "relative_intensity": null, "raman_active": true, "kinetic_energy": "O 83%", "motion": "turns SiO₄ groups"}, {"frequency_cm-1": 128, "symmetry": "Eg", "relative_intensity": null, "raman_active": true, "kinetic_energy": "O 65%"}, {"frequency_cm-1": 133, "symmetry": "Eu (⊥ c)", "relative_intensity": 20, "raman_active": false, "kinetic_energy": "Na 80%"}, {"frequency_cm-1": 145, "symmetry": "Ag", "relative_intensity": null, "raman_active": true, "kinetic_energy": "O 55%, Si 30%, Li 16%", "motion": "shifts SiO₄ groups"}, {"frequency_cm-1": 148, "symmetry": "Bg", "relative_intensity": null, "raman_active": true, "kinetic_energy": "O 64%, Si 27%", "motion": "shifts SiO₄ groups"}, {"frequency_cm-1": 155, "symmetry": "Au (∥ c)", "relative_intensity": 0, "raman_active": false, "kinetic_energy": "Na 60%, Rb 29%"}, {"frequency_cm-1": 155, "symmetry": "Bu", "relative_intensity": null, "raman_active": false, "kinetic_energy": "O 90%", "motion": "turns SiO₄ groups"}, {"frequency_cm-1": 160, "symmetry": "Au (∥ c)", "relative_intensity": 7, "raman_active": false, "kinetic_energy": "Na 87%"}, {"frequency_cm-1": 165, "symmetry": "Eu (⊥ c)", "relative_intensity": 2, "raman_active": false, "kinetic_energy": "O 45%, Na 34%"}, {"frequency_cm-1": 172, "symmetry": "Ag", "relative_intensity": null, "raman_active": true, "kinetic_energy": "O 92%", "motion": "turns SiO₄ groups"}, {"frequency_cm-1": 173, "symmetry": "Eg", "relative_intensity": null, "raman_active": true, "kinetic_energy": "Na 78%, O 16%"}, {"frequency_cm-1": 197, "symmetry": "Eu (⊥ c)", "relative_intensity": 11, "raman_active": false, "kinetic_energy": "Na 45%, O 35%"}, {"frequency_cm-1": 205, "symmetry": "Eg", "relative_intensity": null, "raman_active": true, "kinetic_energy": "O 60%, Li 19%"}, {"frequency_cm-1": 217, "symmetry": "Bu", "relative_intensity": null, "raman_active": false, "kinetic_energy": "O 61%, Si 24%, Li 15%"}, {"frequency_cm-1": 223, "symmetry": "Bg", "relative_intensity": null, "raman_active": true, "kinetic_energy": "Na 79%"}, {"frequency_cm-1": 227, "symmetry": "Ag", "relative_intensity": null, "raman_active": true, "kinetic_energy": "O 41%, Li 40%, Si 19%", "motion": "shifts SiO₄ groups"}, {"frequency_cm-1": 248, "symmetry": "Bu", "relative_intensity": null, "raman_active": false, "kinetic_energy": "O 76%", "motion": "turns SiO₄ groups"}, {"frequency_cm-1": 255, "symmetry": "Au (∥ c)", "relative_intensity": 1, "raman_active": false, "kinetic_energy": "Li 58%, O 32%"}, {"frequency_cm-1": 258, "symmetry": "Eu (⊥ c)", "relative_intensity": 12, "raman_active": false, "kinetic_energy": "O 68%, Li 22%"}, {"frequency_cm-1": 259, "symmetry": "Au (∥ c)", "relative_intensity": 3, "raman_active": false, "kinetic_energy": "O 83%", "motion": "turns SiO₄ groups"}, {"frequency_cm-1": 260, "symmetry": "Eg", "relative_intensity": null, "raman_active": true, "kinetic_energy": "O 86%", "motion": "turns SiO₄ groups"}, {"frequency_cm-1": 263, "symmetry": "Bg", "relative_intensity": null, "raman_active": true, "kinetic_energy": "O 58%, Si 36%", "motion": "shifts SiO₄ groups"}, {"frequency_cm-1": 271, "symmetry": "Bu", "relative_intensity": null, "raman_active": false, "kinetic_energy": "Li 87%"}, {"frequency_cm-1": 282, "symmetry": "Au (∥ c)", "relative_intensity": 0, "raman_active": false, "kinetic_energy": "O 73%, Li 24%", "motion": "turns SiO₄ groups"}, {"frequency_cm-1": 297, "symmetry": "Ag", "relative_intensity": null, "raman_active": true, "kinetic_energy": "Li 43%, O 34%, Si 23%"}, {"frequency_cm-1": 302, "symmetry": "Eg", "relative_intensity": null, "raman_active": true, "kinetic_energy": "Li 72%, O 22%"}, {"frequency_cm-1": 306, "symmetry": "Eu (⊥ c)", "relative_intensity": 55, "raman_active": false, "kinetic_energy": "Li 67%, O 21%"}, {"frequency_cm-1": 329, "symmetry": "Bg", "relative_intensity": null, "raman_active": true, "kinetic_energy": "Li 72%, O 26%"}, {"frequency_cm-1": 347, "symmetry": "Eu (⊥ c)", "relative_intensity": 31, "raman_active": false, "kinetic_energy": "Li 53%, O 43%"}, {"frequency_cm-1": 352, "symmetry": "Bu", "relative_intensity": null, "raman_active": false, "kinetic_energy": "O 57%, Li 41%", "motion": "bends SiO₄ groups"}, {"frequency_cm-1": 353, "symmetry": "Bg", "relative_intensity": null, "raman_active": true, "kinetic_energy": "Li 77%"}, {"frequency_cm-1": 358, "symmetry": "Ag", "relative_intensity": null, "raman_active": true, "kinetic_energy": "Li 89%"}, {"frequency_cm-1": 388, "symmetry": "Ag", "relative_intensity": null, "raman_active": true, "kinetic_energy": "O 86%", "motion": "bends SiO₄ groups"}, {"frequency_cm-1": 395, "symmetry": "Eu (⊥ c)", "relative_intensity": 6, "raman_active": false, "kinetic_energy": "O 59%, Li 36%", "motion": "bends SiO₄ groups"}, {"frequency_cm-1": 396, "symmetry": "Eg", "relative_intensity": null, "raman_active": true, "kinetic_energy": "Li 71%, O 24%"}, {"frequency_cm-1": 401, "symmetry": "Bu", "relative_intensity": null, "raman_active": false, "kinetic_energy": "Li 71%, O 29%"}, {"frequency_cm-1": 406, "symmetry": "Bg", "relative_intensity": null, "raman_active": true, "kinetic_energy": "O 62%, Li 35%", "motion": "bends SiO₄ groups"}, {"frequency_cm-1": 414, "symmetry": "Au (∥ c)", "relative_intensity": 28, "raman_active": false, "kinetic_energy": "O 60%, Li 40%"}, {"frequency_cm-1": 422, "symmetry": "Au (∥ c)", "relative_intensity": 15, "raman_active": false, "kinetic_energy": "Li 56%, O 38%"}, {"frequency_cm-1": 435, "symmetry": "Ag", "relative_intensity": null, "raman_active": true, "kinetic_energy": "Li 53%, O 41%"}, {"frequency_cm-1": 439, "symmetry": "Eg", "relative_intensity": null, "raman_active": true, "kinetic_energy": "O 68%, Li 30%", "motion": "bends SiO₄ groups"}, {"frequency_cm-1": 458, "symmetry": "Eu (⊥ c)", "relative_intensity": 9, "raman_active": false, "kinetic_energy": "Li 62%, O 32%"}, {"frequency_cm-1": 475, "symmetry": "Bg", "relative_intensity": null, "raman_active": true, "kinetic_energy": "Li 52%, O 44%"}, {"frequency_cm-1": 477, "symmetry": "Bg", "relative_intensity": null, "raman_active": true, "kinetic_energy": "O 42%, Li 40%, Si 17%", "motion": "bends SiO₄ groups"}, {"frequency_cm-1": 479, "symmetry": "Au (∥ c)", "relative_intensity": 27, "raman_active": false, "kinetic_energy": "Li 76%"}, {"frequency_cm-1": 479, "symmetry": "Bu", "relative_intensity": null, "raman_active": false, "kinetic_energy": "Li 64%, O 34%"}, {"frequency_cm-1": 486, "symmetry": "Eu (⊥ c)", "relative_intensity": 21, "raman_active": false, "kinetic_energy": "O 49%, Si 27%, Li 24%", "motion": "bends SiO₄ groups"}, {"frequency_cm-1": 487, "symmetry": "Eg", "relative_intensity": null, "raman_active": true, "kinetic_energy": "Li 65%, O 30%"}, {"frequency_cm-1": 502, "symmetry": "Ag", "relative_intensity": null, "raman_active": true, "kinetic_energy": "Li 59%, O 36%"}, {"frequency_cm-1": 522, "symmetry": "Ag", "relative_intensity": null, "raman_active": true, "kinetic_energy": "Li 59%, O 32%"}, {"frequency_cm-1": 523, "symmetry": "Eg", "relative_intensity": null, "raman_active": true, "kinetic_energy": "Li 71%, O 28%"}, {"frequency_cm-1": 533, "symmetry": "Eu (⊥ c)", "relative_intensity": 45, "raman_active": false, "kinetic_energy": "Li 65%, O 29%"}, {"frequency_cm-1": 542, "symmetry": "Au (∥ c)", "relative_intensity": 40, "raman_active": false, "kinetic_energy": "O 55%, Li 38%", "motion": "bends SiO₄ groups"}, {"frequency_cm-1": 542, "symmetry": "Bg", "relative_intensity": null, "raman_active": true, "kinetic_energy": "Li 74%, O 24%"}, {"frequency_cm-1": 551, "symmetry": "Bu", "relative_intensity": null, "raman_active": false, "kinetic_energy": "Li 61%, O 38%"}, {"frequency_cm-1": 567, "symmetry": "Au (∥ c)", "relative_intensity": 14, "raman_active": false, "kinetic_energy": "Li 68%, O 29%"}, {"frequency_cm-1": 578, "symmetry": "Bg", "relative_intensity": null, "raman_active": true, "kinetic_energy": "Li 67%, O 27%"}, {"frequency_cm-1": 579, "symmetry": "Eu (⊥ c)", "relative_intensity": 60, "raman_active": false, "kinetic_energy": "Li 67%, O 28%"}, {"frequency_cm-1": 587, "symmetry": "Ag", "relative_intensity": null, "raman_active": true, "kinetic_energy": "Li 62%, O 29%"}, {"frequency_cm-1": 593, "symmetry": "Eu (⊥ c)", "relative_intensity": 1, "raman_active": false, "kinetic_energy": "Li 61%, O 30%"}, {"frequency_cm-1": 605, "symmetry": "Eg", "relative_intensity": null, "raman_active": true, "kinetic_energy": "O 49%, Li 44%"}, {"frequency_cm-1": 613, "symmetry": "Bg", "relative_intensity": null, "raman_active": true, "kinetic_energy": "Li 51%, O 44%"}, {"frequency_cm-1": 616, "symmetry": "Bu", "relative_intensity": null, "raman_active": false, "kinetic_energy": "O 50%, Li 41%", "motion": "bends SiO₄ groups"}, {"frequency_cm-1": 631, "symmetry": "Ag", "relative_intensity": null, "raman_active": true, "kinetic_energy": "Li 52%, O 42%"}, {"frequency_cm-1": 839, "symmetry": "Bg", "relative_intensity": null, "raman_active": true, "kinetic_energy": "O 92%", "motion": "stretches Si–O symmetrically"}, {"frequency_cm-1": 840, "symmetry": "Ag", "relative_intensity": null, "raman_active": true, "kinetic_energy": "O 98%", "motion": "stretches Si–O symmetrically"}, {"frequency_cm-1": 846, "symmetry": "Eu (⊥ c)", "relative_intensity": 7, "raman_active": false, "kinetic_energy": "O 91%", "motion": "stretches Si–O symmetrically"}, {"frequency_cm-1": 890, "symmetry": "Ag", "relative_intensity": null, "raman_active": true, "kinetic_energy": "O 58%, Si 40%", "motion": "stretches Si–O antisymmetrically"}, {"frequency_cm-1": 892, "symmetry": "Eu (⊥ c)", "relative_intensity": 84, "raman_active": false, "kinetic_energy": "O 58%, Si 40%", "motion": "stretches Si–O antisymmetrically"}, {"frequency_cm-1": 895, "symmetry": "Bu", "relative_intensity": null, "raman_active": false, "kinetic_energy": "O 52%, Si 48%", "motion": "stretches Si–O antisymmetrically"}, {"frequency_cm-1": 913, "symmetry": "Eg", "relative_intensity": null, "raman_active": true, "kinetic_energy": "O 51%, Si 48%", "motion": "stretches Si–O antisymmetrically"}, {"frequency_cm-1": 920, "symmetry": "Bg", "relative_intensity": null, "raman_active": true, "kinetic_energy": "O 56%, Si 42%", "motion": "stretches Si–O antisymmetrically"}, {"frequency_cm-1": 920, "symmetry": "Au (∥ c)", "relative_intensity": 96, "raman_active": false, "kinetic_energy": "O 51%, Si 47%", "motion": "stretches Si–O antisymmetrically"}, {"frequency_cm-1": 926, "symmetry": "Ag", "relative_intensity": null, "raman_active": true, "kinetic_energy": "O 51%, Si 47%", "motion": "stretches Si–O antisymmetrically"}, {"frequency_cm-1": 935, "symmetry": "Bg", "relative_intensity": null, "raman_active": true, "kinetic_energy": "O 56%, Si 43%", "motion": "stretches Si–O antisymmetrically"}, {"frequency_cm-1": 960, "symmetry": "Eu (⊥ c)", "relative_intensity": 100, "raman_active": false, "kinetic_energy": "O 54%, Si 44%", "motion": "stretches Si–O antisymmetrically"}]}, "ground_state": {"method": "r²SCAN", "program": "dft", "energy_above_hull_meV_per_atom": 0, "magnetic_order": "none"}, "notes_on_the_results": {"notes": ["The second strongest line, at 920 cm⁻¹, is 96% as strong as the strongest, so a small error could make them change places.", "The Born charges, as means over directions and each element's atoms, are 1.31 for Rb, 1.08 for Na, 0.99 for Li, 2.67 for Si and −1.70 for O. A line's dipole needn't follow from the mean Born charges, since their principal values run from −2.22 to −1.36 for O."]}, "run_times": {"this_property": ["r²SCAN DFPT Γ-point phonons, permittivity and Born charges with their ground state (36 atoms, 32 k-points, further k-points of its own for the field's response): 50 s on 16 vCPUs (AMD EPYC)."]}}